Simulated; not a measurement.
{"material": "NbNi₃ on InAs(001)", "family": "metallic compounds on III–V and II–VI semiconductors", "design": {"semiconductor": "InAs", "face": "(001)", "contact": "NbNi3"}, "name": "NbNi₃ on InAs(001)", "semiconductor": "InAs", "semiconductor_face": "(001)", "contact": "NbNi3", "contact_structure": "relaxed from COD 1522733", "contact_space_group": "Pmmn", "spin": "none, so any magnetic order is left out", "terminating_element": null, "segregated_element": null, "method": "Periodic cells of alternating semiconductor and contact, each with two interfaces and its own orientation of the contact, which takes the strain. The learned potential PET-MAD chose each cell's endings and arrangement. Our DFT code then relaxed all but the semiconductor's middle in r²SCAN (PAW, 480 eV). A barrier joins r²SCAN's Fermi level to the bulk's HSE06 band edges through the electrostatic potential in that middle, with spin–orbit coupling in the valence edge. It and the interface energy are means of the cell's two interfaces. The interface energy is against the bulk semiconductor and the strained contact, whose strain energy is the learned potential's, at the chemical potentials given, which are in the middle of any range that is left free, and against the pure element for any added atoms. That with no reservoir has each cell at the potentials that favour it least, of those that the two crystals allow. A relaxation has settled once its forces are under 0.12 eV/Å and the next step promises under 0.03 eV, or once they are under 0.35 eV/Å and two steps have gained under 0.03 eV.", "check_against_measurements": {"summary": "This method failed its comparison with measurements on such contacts. Against 47 published barriers of cleanly laid contacts on III–V crystals, nearly all pure metals and two on an antimony-covered face, it was 0.30 eV off (root mean square), and 0.19 eV too low on average. The difference between two contacts on one crystal was 0.22 eV off, which is worse than the 0.17 eV of predicting none, though the difference between two semiconductors under one metal did beat that. These compounds, the ordered alloys and interface energies are unchecked. So these values are this method's, and aren't known to be a real contact's.", "properties": {}}, "notes": ["arsenic's chemical potential is against its layers as r²SCAN relaxed them, which lie much further apart than in grey arsenic", "every interface is clean and at 0 K; the search lets the outer 3 to 4 Å of each crystal mix, which for a reactive metal can take up most or all of the contact, as that may be only 11 Å thick", "the search is short and can miss the lowest arrangement, and the barriers have no image lowering or band bending", "the k-mesh is shifted to leave out the zone's centre, so states at a band's very edge aren't sampled; a negative barrier means that the Fermi level lies in the band, and its size is rough", "VASP supplied the band edges' small steps from the k-mesh to the true extrema, and the spin–orbit shift"], "caution": "Some of these results are doubtful; see the notes after them.", "electron_barrier_eV": -0.26, "hole_barrier_eV": 0.51, "hse06_band_gap_eV": 0.25, "interface_energy_J_per_m2": 0.79, "interface_energy_with_no_reservoir_J_per_m2": 1.07, "values_are": "means over the cells", "cells_without_a_result": 0, "barrier_standard_error_eV": 0.08, "barrier_standard_error_is": "from the 0.14 eV by which such a contact's cells usually scatter", "chemical_potentials_against_the_elements_eV": {"In": -0.39, "As": -0.39, "Nb": -0.56, "Ni": -0.19}, "cells": [{"contact_face": "(111)", "contact_strains_percent": [3.7, -1.7], "area_angstrom2": 74.6, "formula": "As34In28Nb20Ni58", "electron_barrier_eV": -0.36, "hole_barrier_eV": 0.61, "interface_energy_J_per_m2": 0.85, "rough_electron_barriers_at_the_semiconductors_upper_and_lower_faces_from_the_field_in_its_middle_eV": [-0.23, -0.49], "k_mesh": [4, 2, 1], "largest_force_eV_per_angstrom": 0.083, "relaxation_settled": true, "thickest_mixed_layer_angstrom": 0.8, "contact_atoms": 78, "contact_atoms_over_3.6_angstrom_from_the_semiconductors": 41, "structure_from_the_learned_potential": {"lattice_angstrom": [[4.319, 4.319, 0.0], [-8.638, 8.638, 0.0], [1.014, 0.15, 35.637]], "species": ["Ni", "Ni", "Ni", "Ni", "Nb", "Nb", "Ni", "Ni", "Ni", "Ni", "Ni", "Ni", "Ni", "Nb", "As", "Nb", "Ni", "Ni", "Ni", "Ni", "Nb", "Nb", "As", "As", "As", "As", "In", "In", "In", "In", "As", "As", "As", "As", "In", "In", "In", "In", "As", "As", "As", "As", "In", "In", "In", "In", "As", "As", "As", "As", "In", "In", "In", "In", "As", "As", "As", "As", "In", "In", "In", "In", "As", "As", "As", "As", "In", "In", "In", "In", "As", "As", "As", "As", "In", "In", "In", "In", "As", "As", "As", "As", "As", "Ni", "Ni", "Ni", "Ni", "Ni", "Ni", "Ni", "Nb", "Nb", "Ni", "Ni", "Ni", "Ni", "Nb", "Nb", "Ni", "Ni", "Ni", "Ni", "Ni", "Ni", "Ni", "Ni", "Nb", "Nb", "Ni", "Ni", "Ni", "Ni", "Nb", "Nb", "Ni", "Ni", "Ni", "Ni", "Ni", "Ni", "Ni", "Ni", "Nb", "Nb", "Ni", "Ni", "Ni", "Ni", "Nb", "Nb", "Ni", "Ni", "Ni", "Ni", "Ni", "Ni", "Ni", "Ni", "Nb", "Nb"], "cartesian_positions_angstrom": [[-7.966, 8.37, -14.325], [-1.521, 6.213, -14.19], [-6.06, 9.854, -13.713], [0.408, 7.704, -13.739], [-1.244, 3.758, -13.66], [-3.457, 10.205, -13.587], [-5.756, 7.402, -13.105], [0.757, 5.315, -13.076], [-1.024, 1.319, -13.047], [-3.199, 7.656, -12.901], [-1.194, 9.196, -12.504], [0.983, 2.804, -12.5], [-2.913, 5.189, -12.389], [-7.595, 8.797, -11.892], [-5.223, 11.228, -11.745], [-0.945, 6.74, -11.75], [-2.631, 2.823, -11.608], [-4.785, 9.001, -11.516], [-2.704, 10.589, -11.167], [-0.483, 4.343, -11.076], [2.053, 4.596, -10.98], [-4.478, 6.597, -10.968], [-0.443, 2.046, -10.77], [-2.283, 8.5, -10.226], [-2.594, 4.739, -10.127], [-6.37, 8.11, -9.76], [0.417, 4.338, -8.529], [3.692, 4.37, -8.453], [-0.215, 8.548, -8.324], [-4.253, 8.67, -8.246], [0.002, 2.188, -6.954], [-0.012, 6.391, -6.886], [-4.311, 6.428, -6.853], [-4.312, 10.888, -6.905], [-6.478, 6.478, -5.344], [2.16, 2.16, -5.344], [-2.16, 2.16, -5.344], [-2.16, 6.478, -5.344], [-6.478, 8.638, -3.818], [2.16, 4.319, -3.818], [-2.16, 4.319, -3.818], [-2.16, 8.638, -3.818], [-4.319, 4.319, -2.29], [-4.319, 8.638, -2.29], [4.319, 4.319, -2.29], [0.0, 4.319, -2.29], [-4.319, 6.478, -0.764], [-4.319, 10.797, -0.764], [0.0, 2.16, -0.764], [0.0, 6.478, -0.764], [-2.16, 2.16, 0.764], [-2.16, 6.478, 0.764], [-6.478, 6.478, 0.764], [2.16, 2.16, 0.764], [-2.16, 4.319, 2.29], [-2.16, 8.638, 2.29], [-6.478, 8.638, 2.29], [2.16, 4.319, 2.29], [4.319, 4.319, 3.818], [0.0, 4.319, 3.818], [0.0, 8.638, 3.818], [-4.319, 8.638, 3.818], [0.0, 2.16, 5.344], [0.0, 6.478, 5.344], [-4.319, 6.478, 5.344], [-4.319, 10.797, 5.344], [-6.52, 6.45, 6.88], [2.167, 2.135, 6.92], [2.164, 6.495, 6.802], [-2.143, 6.522, 6.84], [-2.288, 4.329, 8.329], [2.348, 4.399, 8.368], [-2.025, 8.63, 8.456], [-6.594, 8.573, 8.493], [0.009, 4.565, 9.516], [-4.278, 7.826, 9.555], [-4.213, 4.808, 10.154], [-0.01, 0.031, 10.335], [1.269, 2.598, 11.216], [-0.802, 6.54, 11.437], [-2.14, 2.561, 11.881], [-2.432, 10.637, 11.969], [-4.596, 8.898, 11.987], [-0.354, 4.136, 12.071], [-4.349, 6.525, 12.123], [2.327, 4.398, 12.244], [-2.367, 8.11, 12.665], [0.251, 8.284, 12.757], [-0.118, 1.579, 12.768], [-6.117, 10.435, 12.984], [-4.188, 12.076, 13.406], [-2.156, 5.567, 13.399], [0.614, 5.913, 13.535], [-5.925, 7.99, 13.648], [-3.904, 9.599, 14.087], [-1.746, 3.134, 14.08], [0.918, 3.439, 14.21], [-1.231, 9.846, 14.254], [-3.617, 7.18, 14.618], [2.878, 5.027, 14.665], [-1.042, 7.375, 14.826], [-7.5, 9.56, 14.887], [-3.401, 4.589, 15.318], [-5.514, 11.118, 15.34], [-0.789, 4.883, 15.523], [-2.937, 11.347, 15.581], [1.194, 6.437, 16.012], [-5.276, 8.62, 16.052], [-0.475, 2.467, 16.174], [-2.651, 8.917, 16.176], [1.484, 3.994, 16.648], [-5.016, 6.149, 16.662], [4.108, 4.321, 16.82], [-2.39, 6.458, 16.793], [-6.862, 10.231, 17.253], [-0.412, 8.043, 17.23], [-2.122, 3.971, 17.473], [-4.27, 10.465, 17.501], [-0.157, 5.491, 17.935], [-6.63, 7.649, 17.966], [2.438, 5.746, 18.179], [-4.038, 7.879, 18.198], [0.111, 3.01, 18.624], [-2.061, 9.462, 18.631], [2.746, 3.34, 18.811], [-3.751, 5.46, 18.765], [0.377, 0.552, 19.26], [-1.785, 7.005, 19.249], [-5.615, 9.508, 19.408], [0.832, 7.336, 19.417], [-3.653, 11.073, 19.896], [-1.487, 4.602, 19.862], [1.133, 4.85, 20.121], [-5.382, 6.978, 20.111], [-1.254, 2.049, 20.539], [-3.431, 8.512, 20.581], [1.379, 2.31, 20.77], [-0.861, 8.744, 20.797], [3.382, 3.871, 21.248], [-3.178, 6.008, 21.191]]}, "structure_relaxed_in_r2scan": {"lattice_angstrom": [[4.319, 4.319, 0.0], [-8.638, 8.638, 0.0], [1.05, 0.13, 35.611]], "species": ["Ni", "Ni", "Ni", "Ni", "Nb", "Nb", "Ni", "Ni", "Ni", "Ni", "Ni", "Ni", "Ni", "Nb", "As", "Nb", "Ni", "Ni", "Ni", "Ni", "Nb", "Nb", "As", "As", "As", "As", "In", "In", "In", "In", "As", "As", "As", "As", "In", "In", "In", "In", "As", "As", "As", "As", "In", "In", "In", "In", "As", "As", "As", "As", "In", "In", "In", "In", "As", "As", "As", "As", "In", "In", "In", "In", "As", "As", "As", "As", "In", "In", "In", "In", "As", "As", "As", "As", "In", "In", "In", "In", "As", "As", "As", "As", "As", "Ni", "Ni", "Ni", "Ni", "Ni", "Ni", "Ni", "Nb", "Nb", "Ni", "Ni", "Ni", "Ni", "Nb", "Nb", "Ni", "Ni", "Ni", "Ni", "Ni", "Ni", "Ni", "Ni", "Nb", "Nb", "Ni", "Ni", "Ni", "Ni", "Nb", "Nb", "Ni", "Ni", "Ni", "Ni", "Ni", "Ni", "Ni", "Ni", "Nb", "Nb", "Ni", "Ni", "Ni", "Ni", "Nb", "Nb", "Ni", "Ni", "Ni", "Ni", "Ni", "Ni", "Ni", "Ni", "Nb", "Nb"], "cartesian_positions_angstrom": [[-7.987, 8.388, -14.292], [-1.542, 6.221, -14.172], [-6.052, 9.863, -13.713], [0.412, 7.698, -13.72], [-1.236, 3.77, -13.628], [-3.425, 10.198, -13.579], [-5.73, 7.414, -13.085], [0.764, 5.319, -13.062], [-1.023, 1.313, -13.022], [-3.195, 7.652, -12.892], [-1.184, 9.189, -12.464], [0.986, 2.824, -12.489], [-2.89, 5.176, -12.352], [-7.549, 8.833, -11.88], [-5.177, 11.275, -11.769], [-0.936, 6.742, -11.717], [-2.614, 2.805, -11.596], [-4.777, 9.052, -11.537], [-2.674, 10.609, -11.154], [-0.493, 4.332, -11.093], [2.044, 4.572, -10.94], [-4.448, 6.636, -10.923], [-0.426, 2.023, -10.765], [-2.314, 8.497, -10.232], [-2.59, 4.737, -10.103], [-6.329, 8.122, -9.743], [0.34, 4.356, -8.545], [3.68, 4.353, -8.474], [-0.227, 8.524, -8.366], [-4.227, 8.658, -8.224], [-0.005, 2.186, -6.944], [-0.02, 6.397, -6.868], [-4.313, 6.403, -6.851], [-4.31, 10.89, -6.891], [-6.478, 6.478, -5.344], [2.16, 2.16, -5.344], [-2.16, 2.16, -5.344], [-2.16, 6.478, -5.344], [-6.478, 8.638, -3.818], [2.16, 4.319, -3.818], [-2.16, 4.319, -3.818], [-2.16, 8.638, -3.818], [-4.319, 4.319, -2.29], [-4.319, 8.638, -2.29], [4.319, 4.319, -2.29], [0.0, 4.319, -2.29], [-4.319, 6.478, -0.764], [-4.319, 10.797, -0.764], [0.0, 2.16, -0.764], [0.0, 6.478, -0.764], [-2.16, 2.16, 0.764], [-2.16, 6.478, 0.764], [-6.478, 6.478, 0.764], [2.16, 2.16, 0.764], [-2.16, 4.319, 2.29], [-2.16, 8.638, 2.29], [-6.478, 8.638, 2.29], [2.16, 4.319, 2.29], [4.319, 4.319, 3.818], [0.0, 4.319, 3.818], [0.0, 8.638, 3.818], [-4.319, 8.638, 3.818], [0.0, 2.16, 5.344], [0.0, 6.478, 5.344], [-4.319, 6.478, 5.344], [-4.319, 10.797, 5.344], [-6.52, 6.451, 6.905], [2.166, 2.13, 6.926], [2.171, 6.504, 6.82], [-2.138, 6.523, 6.861], [-2.258, 4.333, 8.34], [2.366, 4.393, 8.367], [-2.018, 8.625, 8.476], [-6.6, 8.588, 8.497], [0.045, 4.567, 9.544], [-4.283, 7.79, 9.554], [-4.194, 4.8, 10.195], [-0.013, 0.072, 10.373], [1.2, 2.594, 11.219], [-0.827, 6.521, 11.473], [-2.168, 2.557, 11.857], [-2.513, 10.67, 11.949], [-4.628, 8.91, 11.976], [-0.421, 4.137, 12.064], [-4.402, 6.531, 12.131], [2.282, 4.42, 12.231], [-2.404, 8.085, 12.696], [0.192, 8.302, 12.758], [-0.17, 1.58, 12.811], [-6.148, 10.468, 12.95], [-4.207, 12.111, 13.401], [-2.21, 5.564, 13.419], [0.617, 5.917, 13.524], [-5.896, 7.992, 13.658], [-3.9, 9.607, 14.061], [-1.763, 3.139, 14.078], [0.911, 3.452, 14.206], [-1.247, 9.853, 14.261], [-3.628, 7.198, 14.652], [2.854, 5.032, 14.683], [-1.04, 7.375, 14.841], [-7.489, 9.571, 14.886], [-3.417, 4.598, 15.347], [-5.526, 11.125, 15.339], [-0.797, 4.879, 15.538], [-2.944, 11.344, 15.579], [1.183, 6.431, 16.015], [-5.284, 8.623, 16.056], [-0.473, 2.472, 16.177], [-2.658, 8.93, 16.188], [1.485, 3.989, 16.65], [-5.01, 6.144, 16.664], [4.123, 4.315, 16.812], [-2.374, 6.464, 16.799], [-6.853, 10.234, 17.251], [-0.403, 8.043, 17.251], [-2.116, 3.96, 17.48], [-4.253, 10.453, 17.504], [-0.154, 5.486, 17.94], [-6.629, 7.651, 17.968], [2.443, 5.723, 18.177], [-4.027, 7.874, 18.197], [0.11, 2.998, 18.618], [-2.054, 9.452, 18.635], [2.753, 3.326, 18.806], [-3.746, 5.462, 18.774], [0.392, 0.534, 19.244], [-1.762, 6.986, 19.255], [-5.598, 9.5, 19.406], [0.86, 7.334, 19.418], [-3.629, 11.068, 19.89], [-1.462, 4.6, 19.865], [1.154, 4.834, 20.11], [-5.356, 6.963, 20.108], [-1.239, 2.049, 20.533], [-3.411, 8.506, 20.58], [1.379, 2.275, 20.755], [-0.823, 8.728, 20.8], [3.386, 3.854, 21.226], [-3.149, 5.99, 21.194]]}}, {"contact_face": "(010)", "contact_strains_percent": [2.5, -4.3], "area_angstrom2": 37.3, "formula": "As16In14Nb10Ni32", "electron_barrier_eV": -0.16, "hole_barrier_eV": 0.41, "interface_energy_J_per_m2": 0.67, "rough_electron_barriers_at_the_semiconductors_upper_and_lower_faces_from_the_field_in_its_middle_eV": [-0.23, -0.08], "k_mesh": [4, 4, 1], "largest_force_eV_per_angstrom": 0.044, "relaxation_settled": true, "thickest_mixed_layer_angstrom": 0.0, "contact_atoms": 42, "contact_atoms_over_3.6_angstrom_from_the_semiconductors": 24, "structure_from_the_learned_potential": {"lattice_angstrom": [[4.319, 4.319, 0.0], [-4.319, 4.319, 0.0], [-0.082, -3.016, 35.317]], "species": ["Ni", "Ni", "Ni", "Ni", "Nb", "Nb", "Ni", "Ni", "Ni", "Ni", "Ni", "Ni", "As", "As", "In", "In", "As", "As", "In", "In", "As", "As", "In", "In", "As", "As", "In", "In", "As", "As", "In", "In", "As", "As", "In", "In", "As", "As", "In", "In", "As", "As", "Ni", "Ni", "Ni", "Ni", "Nb", "Nb", "Ni", "Ni", "Ni", "Ni", "Ni", "Ni", "Nb", "Nb", "Ni", "Ni", "Ni", "Ni", "Ni", "Ni", "Nb", "Nb", "Ni", "Ni", "Ni", "Ni", "Ni", "Ni", "Nb", "Nb"], "cartesian_positions_angstrom": [[0.087, 5.55, -13.25], [0.087, 1.231, -13.25], [2.248, 4.135, -13.218], [-2.07, 4.135, -13.218], [0.09, 3.379, -11.949], [0.09, 7.698, -11.949], [-2.065, 6.24, -11.959], [2.254, 6.24, -11.96], [0.061, 1.177, -10.678], [0.061, 5.496, -10.678], [2.257, 4.091, -10.575], [-2.062, 4.091, -10.576], [2.144, 6.265, -9.659], [-2.175, 6.264, -9.659], [-0.025, 4.121, -8.506], [-0.026, 8.44, -8.505], [0.0, 2.029, -6.874], [0.001, 6.348, -6.874], [-2.16, 2.16, -5.344], [2.16, 2.16, -5.344], [-2.16, 4.319, -3.818], [2.16, 4.319, -3.818], [4.319, 4.319, -2.29], [0.0, 4.319, -2.29], [0.0, 2.16, -0.764], [0.0, 6.478, -0.764], [-2.16, 2.16, 0.764], [2.16, 2.16, 0.764], [-2.16, 4.319, 2.29], [2.16, 4.319, 2.29], [4.319, 4.319, 3.818], [0.0, 4.319, 3.818], [0.0, 2.16, 5.344], [0.0, 6.478, 5.344], [2.159, 6.5, 6.864], [-2.16, 6.501, 6.864], [-2.162, 4.342, 8.402], [2.157, 4.342, 8.402], [-0.003, 8.384, 9.962], [-0.003, 4.064, 9.961], [2.154, 5.672, 11.802], [-2.164, 5.672, 11.802], [-0.004, 6.674, 11.858], [-0.004, 2.354, 11.858], [2.155, 3.324, 12.995], [-2.164, 3.324, 12.995], [-0.005, 0.256, 13.159], [-0.005, 4.575, 13.159], [2.158, 5.456, 14.352], [-2.161, 5.456, 14.352], [-0.001, 6.814, 14.412], [-0.001, 2.495, 14.412], [0.0, 0.421, 15.671], [0.0, 4.74, 15.67], [-2.161, 3.312, 15.645], [2.158, 3.312, 15.645], [0.002, 2.518, 16.945], [0.002, 6.837, 16.945], [2.161, 5.439, 16.938], [-2.158, 5.439, 16.938], [-2.157, 3.208, 18.219], [2.162, 3.208, 18.219], [0.001, 0.339, 18.239], [0.001, 4.658, 18.239], [2.164, 5.437, 19.5], [-2.155, 5.437, 19.5], [0.004, 2.527, 19.517], [0.004, 6.846, 19.517], [0.005, 0.445, 20.814], [0.005, 4.764, 20.814], [-2.157, 3.308, 20.781], [2.162, 3.308, 20.781]]}, "structure_relaxed_in_r2scan": {"lattice_angstrom": [[4.319, 4.319, 0.0], [-4.319, 4.319, 0.0], [-0.09, -3.027, 35.278]], "species": ["Ni", "Ni", "Ni", "Ni", "Nb", "Nb", "Ni", "Ni", "Ni", "Ni", "Ni", "Ni", "As", "As", "In", "In", "As", "As", "In", "In", "As", "As", "In", "In", "As", "As", "In", "In", "As", "As", "In", "In", "As", "As", "In", "In", "As", "As", "In", "In", "As", "As", "Ni", "Ni", "Ni", "Ni", "Nb", "Nb", "Ni", "Ni", "Ni", "Ni", "Ni", "Ni", "Nb", "Nb", "Ni", "Ni", "Ni", "Ni", "Ni", "Ni", "Nb", "Nb", "Ni", "Ni", "Ni", "Ni", "Ni", "Ni", "Nb", "Nb"], "cartesian_positions_angstrom": [[0.093, 5.554, -13.255], [0.093, 1.235, -13.255], [2.254, 4.139, -13.194], [-2.065, 4.139, -13.194], [0.098, 3.392, -11.915], [0.098, 7.711, -11.915], [-2.059, 6.241, -11.94], [2.26, 6.241, -11.94], [0.06, 1.19, -10.665], [0.06, 5.51, -10.665], [2.253, 4.112, -10.57], [-2.066, 4.112, -10.57], [2.144, 6.278, -9.618], [-2.175, 6.278, -9.618], [-0.014, 4.092, -8.538], [-0.015, 8.411, -8.537], [-0.001, 2.009, -6.882], [-0.001, 6.328, -6.882], [-2.16, 2.16, -5.344], [2.16, 2.16, -5.344], [-2.16, 4.319, -3.818], [2.16, 4.319, -3.818], [4.319, 4.319, -2.29], [0.0, 4.319, -2.29], [0.0, 2.16, -0.764], [0.0, 6.478, -0.764], [-2.16, 2.16, 0.764], [2.16, 2.16, 0.764], [-2.16, 4.319, 2.29], [2.16, 4.319, 2.29], [4.319, 4.319, 3.818], [0.0, 4.319, 3.818], [0.0, 2.16, 5.344], [0.0, 6.478, 5.344], [2.159, 6.5, 6.865], [-2.16, 6.501, 6.865], [-2.162, 4.34, 8.399], [2.157, 4.34, 8.4], [-0.002, 8.348, 9.958], [-0.002, 4.028, 9.957], [2.156, 5.647, 11.821], [-2.162, 5.647, 11.821], [-0.003, 6.709, 11.89], [-0.003, 2.39, 11.89], [2.157, 3.309, 12.997], [-2.162, 3.309, 12.997], [-0.003, 0.258, 13.154], [-0.003, 4.577, 13.154], [2.157, 5.474, 14.339], [-2.162, 5.474, 14.339], [-0.002, 6.829, 14.426], [-0.002, 2.51, 14.426], [-0.001, 0.435, 15.667], [-0.001, 4.754, 15.667], [-2.161, 3.326, 15.654], [2.158, 3.326, 15.654], [-0.0, 2.524, 16.934], [-0.0, 6.843, 16.934], [2.16, 5.448, 16.95], [-2.159, 5.448, 16.95], [-2.159, 3.205, 18.223], [2.16, 3.205, 18.223], [0.001, 0.33, 18.22], [0.001, 4.649, 18.22], [2.162, 5.435, 19.487], [-2.157, 5.435, 19.487], [0.002, 2.519, 19.512], [0.002, 6.838, 19.512], [0.006, 0.44, 20.8], [0.006, 4.759, 20.8], [-2.156, 3.308, 20.77], [2.163, 3.308, 20.77]]}}, {"contact_face": "(010)", "contact_strains_percent": [2.5, -4.3], "area_angstrom2": 93.3, "formula": "As45In40Nb25Ni83", "electron_barrier_eV": -0.25, "hole_barrier_eV": 0.5, "interface_energy_J_per_m2": 0.86, "rough_electron_barriers_at_the_semiconductors_upper_and_lower_faces_from_the_field_in_its_middle_eV": [-0.13, -0.38], "k_mesh": [4, 4, 1], "largest_force_eV_per_angstrom": 0.043, "relaxation_settled": true, "thickest_mixed_layer_angstrom": 1.3, "contact_atoms": 108, "contact_atoms_over_3.6_angstrom_from_the_semiconductors": 62, "structure_from_the_learned_potential": {"lattice_angstrom": [[4.319, 8.638, 0.0], [-8.638, 4.319, 0.0], [-3.408, -1.779, 38.768]], "species": ["Ni", "Ni", "Ni", "Ni", "Ni", "Ni", "Ni", "Ni", "Ni", "Ni", "Nb", "Nb", "Ni", "Ni", "Nb", "Nb", "Nb", "Ni", "Ni", "Ni", "Ni", "Ni", "Ni", "Ni", "As", "Ni", "Ni", "Ni", "Ni", "As", "As", "As", "As", "Ni", "In", "In", "In", "In", "In", "As", "As", "As", "As", "As", "In", "In", "In", "In", "In", "As", "As", "As", "As", "As", "In", "In", "In", "In", "In", "As", "As", "As", "As", "As", "In", "In", "In", "In", "In", "As", "As", "As", "As", "As", "In", "In", "In", "In", "In", "As", "As", "As", "As", "As", "In", "In", "In", "In", "In", "As", "As", "As", "As", "As", "In", "In", "In", "In", "In", "As", "As", "As", "As", "As", "In", "In", "In", "In", "In", "As", "Ni", "As", "As", "Ni", "As", "Ni", "Ni", "Ni", "Ni", "Ni", "Ni", "Ni", "As", "Ni", "Ni", "Ni", "Nb", "Ni", "Ni", "Nb", "Nb", "Nb", "Nb", "Ni", "Ni", "Ni", "Ni", "Ni", "Ni", "Ni", "Ni", "Ni", "Ni", "Ni", "Ni", "Ni", "Ni", "Ni", "Nb", "Nb", "Nb", "Nb", "Nb", "Ni", "Ni", "Ni", "Ni", "Ni", "Ni", "Ni", "Ni", "Ni", "Ni", "Ni", "Ni", "Ni", "Ni", "Ni", "Nb", "Nb", "Nb", "Nb", "Nb", "Ni", "Ni", "Ni", "Ni", "Ni", "Ni", "Ni", "Ni", "Ni", "Ni", "Ni", "Ni", "Ni", "Ni", "Ni", "Nb", "Nb", "Nb", "Nb", "Nb"], "cartesian_positions_angstrom": [[-2.682, 7.064, -16.399], [-5.244, 6.871, -16.381], [0.786, 6.018, -16.365], [-5.28, 10.543, -16.367], [-6.121, 4.455, -16.343], [-1.782, 9.51, -16.361], [-2.644, 3.408, -16.33], [0.775, 9.673, -16.312], [-4.372, 12.946, -16.293], [-0.095, 3.6, -16.263], [-3.992, 8.804, -15.206], [1.985, 7.92, -15.084], [-3.99, 5.195, -15.112], [-0.571, 7.803, -15.115], [-1.44, 5.393, -15.075], [-7.35, 6.254, -15.033], [-4.848, 2.747, -15.004], [-6.51, 8.691, -15.036], [-3.084, 11.252, -15.002], [-1.372, 1.626, -14.852], [-2.613, 3.406, -13.861], [0.816, 6.036, -13.854], [-1.893, 9.444, -13.84], [-5.201, 6.884, -13.827], [-4.316, 12.815, -13.745], [-5.242, 10.609, -13.776], [0.64, 9.669, -13.682], [-6.218, 4.511, -13.69], [-2.7, 7.053, -13.653], [-0.092, 3.709, -13.593], [-3.902, 5.081, -12.822], [-0.476, 7.681, -12.821], [-4.123, 8.799, -12.607], [2.076, 4.253, -12.524], [-1.67, 10.898, -11.804], [-2.456, 2.136, -11.643], [-6.477, 6.223, -11.588], [2.05, 6.659, -11.562], [-2.205, 6.554, -10.99], [2.075, 4.294, -10.066], [2.167, 8.716, -9.961], [-6.462, 4.189, -9.968], [-2.126, 4.181, -9.88], [-2.14, 8.895, -9.843], [-4.386, 8.678, -8.473], [-4.312, 12.913, -8.414], [0.031, 4.255, -8.384], [-4.314, 4.33, -8.371], [0.008, 8.636, -8.351], [0.007, 10.808, -6.861], [-4.327, 6.52, -6.911], [-4.341, 10.784, -6.879], [0.014, 2.106, -6.88], [0.01, 6.442, -6.893], [2.16, 6.478, -5.344], [-2.16, 2.16, -5.344], [-2.16, 6.478, -5.344], [-2.16, 10.797, -5.344], [-6.478, 6.478, -5.344], [2.16, 8.638, -3.818], [-2.16, 4.319, -3.818], [-2.16, 8.638, -3.818], [-6.478, 4.319, -3.818], [2.16, 4.319, -3.818], [-4.319, 8.638, -2.29], [0.0, 0.0, -2.29], [0.0, 4.319, -2.29], [0.0, 8.638, -2.29], [-4.319, 4.319, -2.29], [-4.319, 10.797, -0.764], [0.0, 2.16, -0.764], [0.0, 6.478, -0.764], [-4.319, 2.16, -0.764], [-4.319, 6.478, -0.764], [-2.16, 6.478, 0.764], [-2.16, 10.797, 0.764], [-6.478, 6.478, 0.764], [2.16, 6.478, 0.764], [-2.16, 2.16, 0.764], [-2.16, 8.638, 2.29], [-6.478, 4.319, 2.29], [2.16, 4.319, 2.29], [2.16, 8.638, 2.29], [-2.16, 4.319, 2.29], [0.0, 4.319, 3.818], [0.0, 8.638, 3.818], [-4.319, 4.319, 3.818], [-4.319, 8.638, 3.818], [4.319, 8.638, 3.818], [0.0, 6.478, 5.344], [-4.319, 2.16, 5.344], [-4.319, 6.478, 5.344], [-4.319, 10.797, 5.344], [0.0, 2.16, 5.344], [-6.462, 6.467, 6.924], [2.158, 6.552, 6.786], [-2.15, 2.094, 6.813], [-2.192, 6.583, 6.895], [-2.15, 10.724, 6.894], [-2.311, 4.287, 8.22], [-6.369, 8.764, 8.313], [2.201, 8.617, 8.396], [-6.473, 4.227, 8.488], [-2.302, 8.666, 8.634], [-0.068, 4.613, 9.513], [0.037, 8.797, 9.965], [-4.311, 12.505, 9.997], [-4.301, 3.794, 9.991], [-4.58, 9.361, 10.276], [-7.165, 7.009, 11.019], [-1.076, 6.506, 11.017], [-3.447, 6.25, 11.116], [-1.623, 2.228, 11.197], [-3.792, 1.929, 11.869], [0.964, 6.739, 12.081], [3.339, 7.039, 12.107], [-2.661, 4.252, 12.173], [-0.059, 4.386, 12.143], [-5.155, 7.638, 12.159], [-2.639, 8.129, 12.139], [0.002, 0.874, 12.212], [-6.126, 5.312, 12.308], [-1.758, 10.303, 12.257], [-0.407, 8.57, 13.249], [-3.092, 12.052, 13.326], [2.091, 5.108, 13.353], [2.156, 8.866, 13.386], [-3.972, 5.995, 13.46], [-1.324, 2.649, 13.487], [-4.052, 9.607, 13.465], [-1.43, 6.147, 13.477], [-4.757, 3.634, 13.52], [1.238, 2.716, 13.6], [0.841, 6.849, 14.652], [3.397, 7.046, 14.676], [-3.499, 1.825, 14.696], [-1.744, 10.278, 14.704], [-5.203, 7.704, 14.74], [-0.026, 0.782, 14.737], [-2.613, 4.255, 14.778], [-0.064, 4.453, 14.76], [-2.638, 7.887, 14.738], [-6.087, 5.264, 14.8], [-1.294, 6.118, 16.017], [-3.896, 9.555, 15.996], [2.146, 8.677, 15.964], [-4.747, 3.478, 16.021], [-7.345, 6.96, 16.07], [2.144, 5.113, 15.98], [-0.433, 8.548, 15.955], [-3.039, 11.982, 15.972], [-1.311, 2.489, 16.043], [-3.892, 5.967, 16.043], [-0.045, 4.437, 17.297], [-2.627, 7.894, 17.291], [-5.233, 11.333, 17.272], [-3.5, 1.813, 17.287], [-6.086, 5.269, 17.305], [0.84, 6.855, 17.275], [-1.745, 10.288, 17.282], [-0.024, 0.779, 17.302], [-2.614, 4.255, 17.324], [-5.209, 7.726, 17.307], [2.085, 5.192, 18.571], [-0.49, 8.625, 18.574], [-3.085, 12.068, 18.56], [-1.365, 2.572, 18.584], [-3.953, 6.045, 18.577], [-1.349, 6.183, 18.581], [-3.946, 9.631, 18.58], [2.097, 8.751, 18.574], [-4.805, 3.561, 18.588], [1.233, 2.719, 18.578], [0.836, 6.855, 19.873], [-1.737, 10.28, 19.855], [-0.029, 0.789, 19.84], [-2.614, 4.249, 19.85], [-5.204, 7.728, 19.841], [-0.047, 4.435, 19.862], [-2.623, 7.889, 19.869], [-5.233, 11.331, 19.864], [-3.495, 1.811, 19.888], [-6.085, 5.276, 19.85], [-1.296, 6.11, 21.16], [-3.879, 9.547, 21.166], [2.154, 8.676, 21.182], [-4.739, 3.478, 21.165], [-7.341, 6.966, 21.087], [2.151, 5.11, 21.161], [-0.434, 8.547, 21.205], [-3.022, 11.976, 21.106], [-1.311, 2.495, 21.157], [-3.89, 5.964, 21.109]]}, "structure_relaxed_in_r2scan": {"lattice_angstrom": [[4.319, 8.638, 0.0], [-8.638, 4.319, 0.0], [-3.396, -1.775, 38.767]], "species": ["Ni", "Ni", "Ni", "Ni", "Ni", "Ni", "Ni", "Ni", "Ni", "Ni", "Nb", "Nb", "Ni", "Ni", "Nb", "Nb", "Nb", "Ni", "Ni", "Ni", "Ni", "Ni", "Ni", "Ni", "As", "Ni", "Ni", "Ni", "Ni", "As", "As", "As", "As", "Ni", "In", "In", "In", "In", "In", "As", "As", "As", "As", "As", "In", "In", "In", "In", "In", "As", "As", "As", "As", "As", "In", "In", "In", "In", "In", "As", "As", "As", "As", "As", "In", "In", "In", "In", "In", "As", "As", "As", "As", "As", "In", "In", "In", "In", "In", "As", "As", "As", "As", "As", "In", "In", "In", "In", "In", "As", "As", "As", "As", "As", "In", "In", "In", "In", "In", "As", "As", "As", "As", "As", "In", "In", "In", "In", "In", "As", "Ni", "As", "As", "Ni", "As", "Ni", "Ni", "Ni", "Ni", "Ni", "Ni", "Ni", "As", "Ni", "Ni", "Ni", "Nb", "Ni", "Ni", "Nb", "Nb", "Nb", "Nb", "Ni", "Ni", "Ni", "Ni", "Ni", "Ni", "Ni", "Ni", "Ni", "Ni", "Ni", "Ni", "Ni", "Ni", "Ni", "Nb", "Nb", "Nb", "Nb", "Nb", "Ni", "Ni", "Ni", "Ni", "Ni", "Ni", "Ni", "Ni", "Ni", "Ni", "Ni", "Ni", "Ni", "Ni", "Ni", "Nb", "Nb", "Nb", "Nb", "Nb", "Ni", "Ni", "Ni", "Ni", "Ni", "Ni", "Ni", "Ni", "Ni", "Ni", "Ni", "Ni", "Ni", "Ni", "Ni", "Nb", "Nb", "Nb", "Nb", "Nb"], "cartesian_positions_angstrom": [[-2.689, 7.061, -16.415], [-5.253, 6.87, -16.39], [0.77, 6.012, -16.375], [-5.302, 10.538, -16.375], [-6.126, 4.455, -16.361], [-1.812, 9.506, -16.362], [-2.666, 3.406, -16.347], [0.764, 9.669, -16.357], [-4.378, 12.933, -16.289], [-0.114, 3.6, -16.279], [-4.013, 8.782, -15.2], [1.974, 7.928, -15.09], [-4.022, 5.197, -15.125], [-0.568, 7.848, -15.125], [-1.451, 5.396, -15.064], [-7.362, 6.256, -15.049], [-4.857, 2.723, -14.998], [-6.551, 8.672, -15.043], [-3.102, 11.232, -15.007], [-1.395, 1.654, -14.866], [-2.625, 3.402, -13.861], [0.834, 6.019, -13.858], [-1.906, 9.416, -13.808], [-5.22, 6.877, -13.818], [-4.331, 12.812, -13.792], [-5.246, 10.585, -13.796], [0.642, 9.691, -13.656], [-6.247, 4.48, -13.728], [-2.715, 7.048, -13.669], [-0.083, 3.706, -13.609], [-3.93, 5.072, -12.826], [-0.463, 7.654, -12.834], [-4.102, 8.801, -12.596], [2.08, 4.264, -12.51], [-1.675, 10.943, -11.837], [-2.471, 2.156, -11.641], [-6.47, 6.223, -11.604], [2.077, 6.664, -11.571], [-2.219, 6.567, -11.048], [2.089, 4.303, -10.051], [2.18, 8.719, -9.959], [-6.45, 4.201, -9.953], [-2.116, 4.212, -9.882], [-2.131, 8.896, -9.842], [-4.379, 8.68, -8.479], [-4.304, 12.916, -8.405], [0.045, 4.267, -8.386], [-4.297, 4.338, -8.367], [0.008, 8.636, -8.354], [0.013, 10.811, -6.852], [-4.325, 6.527, -6.896], [-4.338, 10.782, -6.868], [0.012, 2.115, -6.869], [0.013, 6.448, -6.874], [2.16, 6.478, -5.344], [-2.16, 2.16, -5.344], [-2.16, 6.478, -5.344], [-2.16, 10.797, -5.344], [-6.478, 6.478, -5.344], [2.16, 8.638, -3.818], [-2.16, 4.319, -3.818], [-2.16, 8.638, -3.818], [-6.478, 4.319, -3.818], [2.16, 4.319, -3.818], [-4.319, 8.638, -2.29], [0.0, 0.0, -2.29], [0.0, 4.319, -2.29], [0.0, 8.638, -2.29], [-4.319, 4.319, -2.29], [-4.319, 10.797, -0.764], [0.0, 2.16, -0.764], [0.0, 6.478, -0.764], [-4.319, 2.16, -0.764], [-4.319, 6.478, -0.764], [-2.16, 6.478, 0.764], [-2.16, 10.797, 0.764], [-6.478, 6.478, 0.764], [2.16, 6.478, 0.764], [-2.16, 2.16, 0.764], [-2.16, 8.638, 2.29], [-6.478, 4.319, 2.29], [2.16, 4.319, 2.29], [2.16, 8.638, 2.29], [-2.16, 4.319, 2.29], [0.0, 4.319, 3.818], [0.0, 8.638, 3.818], [-4.319, 4.319, 3.818], [-4.319, 8.638, 3.818], [4.319, 8.638, 3.818], [0.0, 6.478, 5.344], [-4.319, 2.16, 5.344], [-4.319, 6.478, 5.344], [-4.319, 10.797, 5.344], [0.0, 2.16, 5.344], [-6.463, 6.466, 6.938], [2.157, 6.539, 6.806], [-2.15, 2.097, 6.824], [-2.191, 6.594, 6.904], [-2.148, 10.74, 6.9], [-2.326, 4.291, 8.225], [-6.384, 8.756, 8.324], [2.179, 8.62, 8.389], [-6.478, 4.237, 8.501], [-2.302, 8.688, 8.6], [-0.086, 4.525, 9.56], [0.025, 8.804, 9.99], [-4.342, 12.499, 10.005], [-4.31, 3.809, 10.036], [-4.559, 9.351, 10.288], [-7.193, 6.954, 11.025], [-1.028, 6.525, 11.028], [-3.417, 6.264, 11.121], [-1.646, 2.194, 11.191], [-3.803, 1.903, 11.911], [0.978, 6.768, 12.135], [3.349, 7.024, 12.12], [-2.676, 4.23, 12.171], [-0.013, 4.441, 12.178], [-5.154, 7.621, 12.136], [-2.617, 8.101, 12.224], [0.026, 0.873, 12.204], [-6.101, 5.31, 12.326], [-1.773, 10.293, 12.257], [-0.412, 8.591, 13.28], [-3.087, 12.052, 13.338], [2.107, 5.124, 13.366], [2.169, 8.888, 13.388], [-3.975, 6.015, 13.471], [-1.327, 2.663, 13.476], [-4.058, 9.609, 13.47], [-1.433, 6.14, 13.491], [-4.764, 3.624, 13.536], [1.248, 2.718, 13.606], [0.839, 6.846, 14.656], [3.405, 7.057, 14.706], [-3.503, 1.824, 14.731], [-1.752, 10.252, 14.706], [-5.201, 7.711, 14.742], [-0.014, 0.787, 14.74], [-2.61, 4.251, 14.781], [-0.057, 4.451, 14.776], [-2.646, 7.874, 14.775], [-6.081, 5.273, 14.823], [-1.296, 6.106, 16.034], [-3.896, 9.55, 16.016], [2.149, 8.677, 15.979], [-4.747, 3.471, 16.034], [-7.342, 6.958, 16.084], [2.155, 5.108, 15.977], [-0.431, 8.542, 15.96], [-3.034, 11.982, 15.977], [-1.3, 2.486, 16.039], [-3.891, 5.957, 16.051], [-0.042, 4.432, 17.3], [-2.629, 7.89, 17.298], [-5.232, 11.334, 17.275], [-3.502, 1.804, 17.291], [-6.09, 5.27, 17.311], [0.839, 6.847, 17.276], [-1.742, 10.284, 17.285], [-0.022, 0.774, 17.303], [-2.61, 4.246, 17.33], [-5.211, 7.72, 17.311], [2.079, 5.195, 18.574], [-0.493, 8.622, 18.574], [-3.084, 12.067, 18.561], [-1.369, 2.569, 18.585], [-3.956, 6.048, 18.581], [-1.356, 6.18, 18.583], [-3.951, 9.636, 18.579], [2.099, 8.753, 18.574], [-4.807, 3.567, 18.586], [1.224, 2.721, 18.58], [0.837, 6.851, 19.871], [-1.735, 10.276, 19.845], [-0.027, 0.783, 19.833], [-2.611, 4.245, 19.845], [-5.207, 7.717, 19.841], [-0.042, 4.436, 19.868], [-2.622, 7.89, 19.87], [-5.234, 11.326, 19.874], [-3.495, 1.807, 19.899], [-6.08, 5.278, 19.849], [-1.29, 6.108, 21.149], [-3.883, 9.546, 21.15], [2.153, 8.667, 21.171], [-4.734, 3.476, 21.153], [-7.339, 6.96, 21.077], [2.154, 5.101, 21.167], [-0.429, 8.545, 21.196], [-3.008, 11.978, 21.102], [-1.305, 2.494, 21.15], [-3.881, 5.963, 21.117]]}}], "notes_on_the_results": {"notes": ["in cells 1, 2 and 3 the two interfaces together are rich in the semiconductor's anions, as the search could choose among a face's endings and add atoms; a real contact with fewer to draw on could have another barrier", "at electron barriers under 0.11 eV the Fermi level is inside r²SCAN's own conduction band, whose electrons may hold the barrier up", "the search could add or remove atoms at the chemical potentials given, as if from a reservoir, and the interface energy includes what that gained; had the two crystals been their only source, with pure elements left over, the same cells would give 1.07 J/m², or less if those elements reacted in turn"]}, "run_times": ["structure search with the learned potential PET-MAD, 3 runs (72 to 193 atoms): 726 to 1,184 s each on 16 vCPUs (AMD EPYC).", "r²SCAN relaxation in our DFT code, 2 runs (72 to 140 atoms): 72 to 176 s each on 16 vCPUs (AMD EPYC).", "r²SCAN single point in our DFT code (140 atoms): 742 s on 16 vCPUs (AMD EPYC).", "r²SCAN single point in our DFT code (72 atoms): 85 s on 16 vCPUs (AMD EPYC).", "r²SCAN relaxation in our DFT code (193 atoms): 518 s on 60 vCPUs (AMD EPYC).", "r²SCAN single point in our DFT code (193 atoms): 407 s on 60 vCPUs (AMD EPYC)."]}